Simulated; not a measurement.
{"formula": "SrCaMgAsP", "space_group": "Cmc2_1", "property": "electronic permittivity and Born charges", "method": {"name": "HSE06 perturbation theory, with the ions held, on the structure from r²SCAN+rVV10", "program": "dft", "known_error": "In our tests of HSE06 on 19 crystals without moments, the electronic permittivity was typically 2% from the measured one, and at worst 35% too low."}, "notes": ["The indices and the reflectance, at normal incidence, hold well below the gap and above the vibrations, and the polarisability is by Clausius and Mossotti's relation. A single permittivity is a mean over directions, and the single index and the reflectance follow from the mean electronic permittivity. The principal indices are listed lowest first, and the birefringence is their spread.", "Tensors have x along a and y in the plane of a and b, and a Born tensor is that of the atom at its site's listed position, with a row for each direction of the field.", "The structure's stability wasn't tested in HSE06.", "The remaining notes are on the crystal's structure and ground state.", "The gap in r²SCAN+rVV10 is typically 20 to 30% too narrow, by our tests."], "caution": "Some of these results are doubtful; see the notes after them.", "values": {"electronic_permittivity": 7.17, "refractive_index": 2.68, "principal_refractive_indices": [2.659, 2.68, 2.696], "birefringence": 0.037, "reflectance_below_the_gap": 0.208, "electronic_polarisability_Å3_per_formula_unit": 20.6, "electronic_permittivity_tensor": [[7.18, 0, 0], [0, 7.07, 0], [0, 0, 7.27]], "born_charges_e": [{"site": "Sr", "mean": 2.4, "tensor": [[2.26, 0, 0], [0, 2.97, 0.31], [0, 0.32, 1.99]]}, {"site": "Ca", "mean": 2.02, "tensor": [[2.28, 0, 0], [0, 1.55, 0.17], [0, 0.13, 2.24]]}, {"site": "Mg", "mean": 1.67, "tensor": [[1.81, 0, 0], [0, 1.5, 0.1], [0, -0.08, 1.68]]}, {"site": "As", "mean": -2.98, "tensor": [[-3.14, 0, 0], [0, -2.72, -0.36], [0, -0.14, -3.07]]}, {"site": "P", "mean": -3.11, "tensor": [[-3.2, 0, 0], [0, -3.29, 0.14], [0, 0, -2.84]]}]}, "structure": {"cell": {"a": 4.305, "b": 16.632, "c": 7.163}, "sites": [["Sr", "4a", 0, 0.2038, 0], ["Ca", "4a", 0, 0.0328, 0.3295], ["Mg", "4a", 0, 0.4041, 0.1667], ["As", "4a", 0, 0.4405, 0.5368], ["P", "4a", 0, 0.168, 0.5753]], "relaxed_in": "r²SCAN+rVV10", "starting_structure": "a calculated one from the Open Quantum Materials Database"}, "ground_state": {"method": "r²SCAN+rVV10", "program": "dft", "energy_above_hull_meV_per_atom": 1, "magnetic_order": "none"}, "notes_on_the_results": {"notes": ["Those differ slightly, which adds to the error of any difference between the runs, and can by itself fail a check.", "The field's k-mesh was a little too coarse. So HSE06's response is corrected by two thirds of the change that r²SCAN shows from that mesh to a converged one, since HSE06's electronic permittivity changed by about that share in our tests. Uncorrected, the mean electronic permittivity is 6.97.", "Where the gap without exact exchange is narrow or closed, as it is here, HSE06's electronic permittivity can be far off."]}, "run_times": {"this_property": ["HSE06 single point (10 atoms, 24 k-points): 24 s on 16 vCPUs (Intel Xeon).", "HSE06 DFPT permittivity and Born charges with their ground state (10 atoms, 24 k-points): 11 min on 16 vCPUs (Intel Xeon).", "r²SCAN DFPT permittivity and Born charges with their ground state (10 atoms, 24 k-points): 3.8 min on 4 vCPUs (Intel Xeon).", "r²SCAN DFPT permittivity and Born charges with their ground state (10 atoms, 60 k-points, 270-point k-mesh for the density and further k-points of its own for the field's response): 59 s on 16 vCPUs (AMD EPYC).", "Together these used 3.5 vCPU-hours."]}}